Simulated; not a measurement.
{"material": "amorphous Ta₅₄Ba₃₁Zr₁₅ oxide", "family": "optical oxide films and glasses", "design": {"base": "Ta", "second": "Zr", "second_percent": 15, "third": "Ba", "third_percent": 31, "fourth": null, "fourth_percent": 0}, "nominal_atomic_percent": {"Ba": 10.47, "O": 66.22, "Ta": 18.24, "Zr": 5.07}, "method": "One cell of this glass, which learned potentials quenched from the melt and DFT then relaxed. One cell's values scatter about the glass's. Springs kept the hot anions from pairing. So fast a quench leaves more disorder than a real glass has, and the composition may really crystallise or unmix. VASP then calculated the cells in r²SCAN+rVV10 at one k-point, without spin. A cell counts as relaxed if no force is over 0.15 eV/Å. A learned potential proposes how the ions follow a strain or a field, and directions in which it slides are pinned. That can leave one cell's modulus a fifth too high. The moduli are Voigt's averages, an upper bound. Neighbours are counted within 1.32 times the cation's usual distance to its three nearest anions, and their means are over the cations. The mean bond length averages each kind of bond's median. The formation energy is from the elements' crystals and molecules, whose runs had their own cutoff and k-meshes, with no correction. The electrons' responses are plain r²SCAN's. The spectrum is of independent electrons on a finer mesh, with the empty bands raised by HSE06's shift. Tauc's line is fitted where α is 30,000 to 200,000 per cm, and no gap is given where it ends well below the cells' lowest transitions. The index is at 633 nm, from ε∞ in a finite field, with that spectrum's dispersion.", "check_against_measurements": {"summary": "Against measurements on dense films and bulk glasses of oxides and oxynitrides, this method's mean error, and its root-mean-square error in a change, were: density 1% low and 5% (45 cases); Young's modulus 18% low and 21% (29 cases); index 1% high and 3% (34 cases); dielectric constant κ 3% low and 37% (76 cases); Tauc gap 13% low and 23% (31 cases, and 1 with no value). Over amorphous materials of all sorts, they were 1% high and 2% for 50 bond lengths, and 1% high and 13% for 53 coordination numbers. No formation energy or thermal conductivity was compared.", "properties": {"density": {"bar": "met", "least_change_taken_as_resolved": "12%"}, "Young's modulus": {"bar": "missed, with an error in a change of 21% (23% among films), against a bar of 11% and 64% for predicting no change", "least_change_taken_as_resolved": "26%"}, "refractive index": {"bar": "missed, with an error in a change of 4.1% among films, against a bar of 3.5% and 19% for predicting no change", "least_change_taken_as_resolved": "7%"}, "dielectric constant κ": {"bar": "missed, with an error in a change of 37% (45% among films), against a bar of 15% and 90% for predicting no change", "least_change_taken_as_resolved": "57%"}, "Tauc gap": {"bar": "missed, with an error in a change of 23%, against a bar of 9% and 39% for predicting no change", "least_change_taken_as_resolved": "26%"}, "mean bond length": {"bar": "missed, with an error in a change of 2.7% among films, against a bar of 2% and 22% for predicting no change", "least_change_taken_as_resolved": "4%"}, "mean coordination number": {"bar": "missed, with an error in a change of 13% (15% among films), against a bar of 10% and 69% for predicting no change", "least_change_taken_as_resolved": "17%"}}}, "atoms_in_the_cell": {"Ba": 10, "O": 65, "Ta": 18, "Zr": 5}, "density_g_per_cm3": 6.873, "youngs_modulus_gpa": 80.107, "mean_coordination": 6.485, "mean_bond_length_angstrom": 2.293, "formation_energy_ev_per_atom": -3.272, "static_dielectric_constant": 17.817, "refractive_index": 1.998, "tauc_gap_ev": 5.082, "bulk_modulus_gpa": 69.669, "shear_modulus_gpa": 30.614, "electronic_dielectric_constant": 3.859, "hse06_gap_between_levels_at_gamma_ev": 4.897, "failures": [], "structure_from_the_learned_potential": {"cubic_cell_side_angstrom": 11.58, "positions_angstrom": {"Ba": [[3.772, 7.834, 8.881], [4.71, 1.273, 0.905], [6.091, 1.689, 4.719], [8.365, 11.541, 1.102], [6.981, 6.078, 5.886], [10.866, 0.323, 4.848], [5.046, 0.26, 8.556], [2.327, 5.006, 11.353], [11.304, 5.889, 2.961], [2.02, 9.24, 1.667]], "O": [[8.394, 2.571, 0.303], [11.093, 6.161, 6.035], [8.521, 8.011, 5.571], [1.281, 1.502, 3.455], [7.128, 8.968, 3.443], [11.137, 8.983, 10.505], [11.456, 3.842, 7.421], [7.62, 5.103, 10.964], [5.702, 9.798, 1.072], [1.747, 7.627, 3.745], [1.283, 6.715, 9.534], [2.165, 2.82, 6.156], [2.203, 6.597, 6.708], [2.475, 1.154, 8.645], [0.2, 6.664, 0.495], [9.347, 0.185, 7.818], [9.048, 5.079, 4.552], [4.434, 8.351, 2.668], [6.887, 4.352, 8.759], [3.028, 10.199, 7.682], [6.275, 4.21, 3.371], [8.886, 4.996, 1.772], [3.953, 5.502, 1.755], [1.477, 3.809, 2.277], [7.616, 6.85, 8.505], [8.948, 4.848, 7.29], [3.789, 2.961, 3.59], [0.698, 11.052, 9.52], [9.066, 9.056, 8.21], [3.536, 10.668, 3.536], [4.057, 0.641, 6.112], [5.97, 3.562, 0.819], [9.317, 10.581, 3.273], [11.476, 9.723, 7.5], [4.692, 6.223, 4.598], [0.989, 0.223, 0.758], [8.934, 2.888, 9.084], [3.664, 7.894, 11.532], [2.112, 4.271, 8.57], [2.546, 5.059, 4.36], [8.032, 2.166, 2.914], [10.938, 2.543, 1.099], [10.625, 6.819, 8.39], [9.412, 2.463, 5.919], [0.361, 1.068, 7.172], [1.588, 10.829, 5.623], [3.32, 11.359, 10.818], [6.724, 7.84, 11.118], [10.288, 4.793, 10.132], [9.987, 0.633, 10.557], [10.699, 8.916, 4.84], [3.694, 8.587, 5.712], [4.599, 5.271, 10.217], [0.045, 3.735, 4.642], [5.276, 2.326, 10.139], [6.118, 0.101, 2.728], [6.908, 1.597, 7.195], [5.537, 10.339, 5.108], [9.356, 7.747, 2.267], [9.139, 7.103, 10.545], [2.348, 2.275, 0.208], [6.047, 9.285, 8.804], [8.439, 10.004, 10.471], [6.451, 6.649, 1.726], [0.512, 2.32, 9.83]], "Ta": [[11.137, 7.161, 10.405], [7.574, 8.569, 9.483], [10.127, 4.395, 5.817], [1.905, 3.238, 4.369], [3.557, 10.596, 5.465], [1.034, 2.086, 1.638], [1.314, 11.0, 7.554], [9.034, 8.832, 3.788], [1.329, 2.646, 8.022], [5.925, 4.049, 10.399], [5.52, 9.984, 3.235], [8.591, 5.297, 9.201], [5.234, 7.971, 0.943], [7.658, 3.545, 1.802], [1.763, 0.677, 10.585], [2.926, 7.045, 5.003], [8.661, 1.857, 7.546], [4.475, 4.784, 3.298]], "Zr": [[10.108, 2.631, 10.741], [0.753, 5.715, 7.801], [8.175, 6.649, 0.811], [10.201, 8.133, 6.7], [10.134, 10.527, 9.395]]}}, "structure_relaxed_by_dft": {"cubic_cell_side_angstrom": 11.396, "positions_angstrom": {"Ba": [[3.684, 7.719, 8.568], [4.641, 1.033, 0.898], [6.141, 1.431, 4.618], [8.569, 11.333, 1.188], [6.707, 5.678, 5.925], [10.591, 0.731, 4.592], [4.996, 0.253, 8.41], [2.224, 4.945, 11.087], [11.235, 6.01, 2.975], [1.977, 9.206, 1.377]], "O": [[8.139, 2.482, 0.375], [10.877, 6.07, 5.978], [8.075, 7.915, 5.556], [1.473, 1.508, 3.366], [6.921, 8.503, 3.043], [10.883, 8.975, 10.273], [11.331, 3.832, 7.25], [7.611, 5.017, 10.864], [4.915, 9.381, 1.091], [1.723, 7.754, 3.579], [1.185, 6.818, 9.242], [2.277, 2.931, 5.991], [2.256, 6.628, 6.437], [2.665, 1.487, 8.71], [0.336, 6.804, 0.51], [9.091, 0.585, 7.83], [8.91, 5.177, 4.511], [4.245, 7.905, 2.882], [6.716, 4.29, 8.63], [2.866, 10.056, 7.488], [6.608, 3.934, 3.599], [8.92, 4.89, 1.792], [3.833, 5.658, 1.645], [1.471, 3.827, 2.146], [7.467, 6.731, 8.466], [8.761, 4.495, 7.22], [3.855, 3.16, 3.391], [0.638, 10.991, 9.149], [8.717, 9.006, 8.136], [3.521, 10.523, 3.326], [3.992, 0.594, 5.944], [5.889, 3.506, 1.224], [8.941, 10.404, 3.622], [11.035, 9.515, 7.246], [4.648, 5.745, 4.338], [0.894, 0.244, 0.681], [8.737, 3.064, 9.223], [3.442, 7.509, 11.217], [2.196, 4.374, 8.349], [2.114, 5.213, 4.307], [8.426, 1.974, 3.035], [10.7, 2.444, 1.244], [10.193, 6.571, 8.317], [9.133, 2.481, 5.761], [0.561, 1.087, 6.926], [1.496, 10.526, 5.297], [3.178, 11.021, 10.586], [6.495, 7.629, 11.219], [10.274, 4.875, 10.189], [9.877, 0.687, 10.456], [10.416, 8.369, 4.744], [3.802, 8.427, 5.592], [4.63, 4.972, 10.351], [11.389, 3.538, 4.479], [5.513, 2.076, 10.177], [6.242, 11.281, 2.455], [6.651, 1.855, 7.092], [5.512, 10.162, 4.889], [9.252, 7.697, 2.181], [8.942, 7.11, 10.541], [2.381, 2.219, 0.166], [5.838, 9.121, 8.843], [8.205, 9.931, 10.399], [6.258, 6.099, 1.873], [0.474, 2.397, 9.62]], "Ta": [[10.941, 7.132, 10.276], [7.38, 8.426, 9.516], [10.023, 4.299, 5.638], [2.006, 3.367, 4.186], [3.5, 10.374, 5.255], [1.075, 2.047, 1.6], [1.128, 10.682, 7.18], [8.753, 8.596, 3.819], [1.455, 2.706, 7.813], [6.042, 3.857, 10.355], [5.43, 9.68, 3.03], [8.593, 5.251, 9.12], [4.843, 7.411, 1.017], [7.815, 3.375, 2.034], [1.728, 0.696, 10.308], [3.041, 6.993, 4.575], [8.365, 2.267, 7.502], [4.969, 4.645, 2.77]], "Zr": [[10.04, 2.665, 10.68], [0.856, 5.747, 7.534], [8.015, 6.547, 0.965], [9.785, 7.911, 6.649], [9.852, 10.498, 9.194]]}}, "run_times": ["melt and quench on the learned potential PET-MAD-S 1.6 (with VASP's single points, to correct its pressure), 6 runs (98 to 100 atoms): 6,639 to 11,992 s each on 4 vCPUs (AMD EPYC, Intel Xeon).", "r²SCAN+rVV10 relaxation in VASP, 6 runs (98 to 100 atoms): 743 to 2,245 s each on 16 vCPUs (AMD EPYC, Intel Xeon).", "r²SCAN response to a field in VASP, 4 runs (98 to 100 atoms): 1,295 to 3,207 s each on 16 vCPUs (AMD EPYC, Intel Xeon).", "r²SCAN+rVV10 force constants in VASP, 4 runs (98 to 100 atoms): 757 to 1,261 s each on 16 vCPUs (AMD EPYC).", "r²SCAN+rVV10 elastic constants in VASP, 6 runs (98 to 100 atoms): 1,028 to 1,860 s each on 16 vCPUs (AMD EPYC, Intel Xeon).", "HSE06 levels in VASP, 4 runs (98 to 100 atoms): 237 to 541 s each on 16 vCPUs (AMD EPYC).", "r²SCAN optical spectrum in VASP, 4 runs (98 to 100 atoms): 1,011 to 1,642 s each on 16 vCPUs (AMD EPYC)."]}